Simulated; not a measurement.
{"formula": "Sr5(BO3)3F", "space_group": "Pnma", "property": "refractive index and optical absorption", "method": {"name": "r²SCAN by independent particles, moved to HSE06's gap, without excitons, local fields, phonons or spin–orbit coupling", "program": "dft", "known_error": "In our tests on 54 crystals with direct gaps over 1.2 eV, it missed the refractive index measured below the gap by 3% on average, while Abbe numbers were about a quarter too high, and absorption near the edge was often only half the measured."}, "notes": ["The remaining notes are on the crystal's structure and ground state.", "The gap in r²SCAN is typically 20 to 30% too narrow, by our tests."], "structure": {"cell": {"a": 7.23, "b": 14.07, "c": 9.818}, "sites": [["Sr", "4c", 0.2111, 0.25, 0.0195], ["Sr", "8d", 0.0288, 0.6126, 0.2532], ["Sr", "8d", 0.2483, 0.6199, 0.8741], ["B", "4c", 0.2179, 0.25, 0.6107], ["B", "8d", 0.1994, 0.0387, 0.0615], ["O", "4c", 0.0563, 0.25, 0.5373], ["O", "4c", 0.2153, 0.25, 0.7518], ["O", "4c", 0.3853, 0.25, 0.5447], ["O", "8d", 0.092, 0.0899, 0.1518], ["O", "8d", 0.219, 0.0449, 0.6041], ["O", "8d", 0.2231, 0.0694, 0.9286], ["F", "4c", 0.3656, 0.25, 0.2358]], "relaxed_in": "r²SCAN", "starting_structure": "a measured one from the Crystallography Open Database"}, "values": {"refractive_index_at_long_wavelengths": 1.67, "electronic_permittivity": 2.78, "refractive_index_at_589_nm": 1.68, "refractive_index_at_589_nm_by_polarisation": {"along a": 1.68, "along b": 1.68, "along c": 1.69}, "birefringence_at_long_wavelengths": 0.018, "birefringence_at_589_nm": 0.019, "abbe_number": 64, "onset_of_direct_absorption_at_1_per_μm_eV": 6.86, "onset_above_band_gap_eV": 0.89, "onset_of_direct_absorption_at_10_per_μm_eV": 7.26, "direct_absorption_at_589_nm_per_μm": 0, "efficiency_of_an_ideal_solar_cell_0.5_μm_thick_by_direct_absorption_percent": 0.0}, "ground_state": {"method": "r²SCAN", "program": "dft", "energy_above_hull_meV_per_atom": 3, "magnetic_order": "none"}, "notes_on_the_results": {"notes": ["Every transition is moved up by 1.09 eV, which makes the least direct gap 5.97 eV, as in HSE06. That is also its band gap.", "The transition across r²SCAN's least direct gap, at Γ, is forbidden or nearly so: its Kane energy 2|p|²/m is under 0.01 eV. The first transition at that point whose mean Kane energy is 1 eV or more lies 0.89 eV higher.", "Direct absorption that is under 1 per μm, but can still matter in a thick piece, begins at the least direct gap of 5.97 eV.", "The polarisations' onsets lie close together: their spread, from where one reaches 1 per μm to where all do, is 0.07 eV.", "Up to 13 eV, the mean ε₂, smoothed, has a peak of 3.9 at 10.1 eV.", "The onsets share the error of HSE06's gap. In our tests on crystals other than halides to which it gave 4 to 6 eV, HSE06 missed 14 measured band gaps by 0.4 eV on average, nearly always too narrow, and 28 edges of absorption by as much, either way."]}, "run_times": {"this_property": ["HSE06 single point with band energies (72 atoms, 8 k-points, bands at 4 k-points): 77 s on 32 vCPUs (AMD EPYC).", "r²SCAN single point with independent-particle optics, 2 runs (72 atoms, 16 k-points): 57 s (1 k-point for the optics, 234 empty bands) and 28 min (313 empty bands) on 16 vCPUs (AMD EPYC).", "Together these used 8.4 vCPU-hours."]}}